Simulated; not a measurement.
{"formula": "Y2O3", "space_group": "Ia-3", "property": "a dopant's or impurity's charge states, levels and formation energy", "of": {"defect": "Gd on Y's site", "site": ["Y", "24d", 0.2826, 0, 0.25]}, "series": ["Guests on Y's site in Y2O3 (Ia-3)", "Gd on Y's site in different crystals"], "results": {"r²SCAN": {"method": {"name": "r²SCAN supercell at one k-point, searched from several starting structures in PBEsol, corrected for its size, and set against HSE06's band edges, with the energies of the states that are stable or nearly so from a larger supercell of 160 atoms, with the 4f electrons of Gd held in the core, as many as Gd³⁺ has", "program": "VASP 6.6.1 for the supercells and the alignment of the band edges, and our DFT code for the host's permittivities, gap in HSE06 and competing phases, with our own scripts for the search, the relaxations and the size correction", "known_error": "As it's run here, against 16 measured levels of s and p elements on a site (12 in Si or Ge), this method was 0.09 eV off on average, or 7% of the gap (34% at worst), where guessing mid-gap is 31% off. That passed our mark. It gave no value for 2 more. The tests of the method as it's run here weren't blind: the calculation, and our rules for which values count, were refined after results on those cases had been seen, though nothing was fitted to them. Any level at which the 4f shell of Gd gains or loses an electron is missing, and so is any charge that needs one. Formation energies were checked only for 8 interstitial 3d metals in Si, and were 0.43 eV (16%) from measured ones on average, and mostly too low.", "formation_energies": "They are VASP's, all raised by 0.24 eV, which is our DFT code's difference from it on single points at a charge of 0, each with its own elements. That is because VASP's PAW files here are lighter."}, "values": {"host_band_gap_in_HSE06_eV": 5.65, "stable_charges": [0], "further_charges_may_be_stable": true, "transition_levels": [], "formation_energy_with_fermi_level_at_valence_band_top_eV": {"0": 0.02}, "formation_energy_with_fermi_level_in_mid_gap_eV": 0.02, "growth_for_these_energies": {"favours_the_defect": "most", "chemical_potentials_from_elements_at_0_K_eV": {"Gd": -7.73, "Y": -8.04}, "in_equilibrium_with": ["solid Gd₁₁Y₅O₂₄ (structure by analogy)"]}}, "bader_charges": {"method": "Bader's partition of r²SCAN's density in our DFT code, on VASP's structures and spins, in units of e. They are usually much smaller than formal charges.", "doubt": "For this defect, or for many in silicon, our DFT code warned of the partition, or left some electrons in basins without a nucleus. So all these charges may be far off.", "by_the_cell's_charge": {"+2": {"guest": 2.12, "atom_that_it_replaces": 2.21, "nearest_neighbours": [{"element": "O", "count": 6, "mean_charge": -1.24, "in_the_perfect_crystal": -1.47}]}, "0": {"guest": 2.15, "atom_that_it_replaces": 2.21, "nearest_neighbours": [{"element": "O", "count": 6, "mean_charge": -1.46, "in_the_perfect_crystal": -1.47}]}, "−1": {"guest": 2.04, "atom_that_it_replaces": 2.21, "nearest_neighbours": [{"element": "O", "count": 6, "mean_charge": -1.47, "in_the_perfect_crystal": -1.47}]}}}, "second_code": {"method": "Our DFT code repeated the stable states in r²SCAN as single points on VASP's structures and spins, with its own PAW files and its own energies of the elements. It then searched each for a lower electronic state, with the spin free and the atoms held. The structures, the band edges, any change in a larger supercell and any hydrogen-like estimate are taken from the first calculation, so those aren't checked. For a localised carrier only the closed shell at its structure was repeated, since its energy is taken from that.", "formation_energy_from_the_elements_in_mid_gap": {"VASP_eV": 0.1, "dft_eV": 0.33}, "search_by_charge": {"+2": "It found no state more than 0.05 eV lower.", "0": "It found no state more than 0.05 eV lower.", "−1": "It found no state more than 0.05 eV lower."}}}, "HSE06": {"method": {"name": "HSE06 supercell at one k-point, with the atoms relaxed from where r²SCAN left them after a search in PBEsol, and corrected for its size, with r²SCAN's changes of energy in a larger supercell of 160 atoms, with the 4f electrons of Gd held in the core, as many as Gd³⁺ has", "program": "Our DFT code, after the semilocal runs in VASP 6.6.1, with our own scripts for the search, the relaxations and the size correction", "known_error": "As it's run here, against 18 measured levels of s and p elements on a site (13 in Si or Ge), this method was 0.08 eV off on average, or 9% of the gap (36% at worst), and mostly too high, where guessing mid-gap is 32% off. That passed our mark. The tests of the method as it's run here weren't blind: the calculation, and our rules for which values count, were refined after results on those cases had been seen, though nothing was fitted to them. Any level at which the 4f shell of Gd gains or loses an electron is missing, and so is any charge that needs one."}, "values": {"host_band_gap_eV": 5.65, "stable_charges": null, "transition_levels": [{"charges": "0/-1", "above_valence_band_eV": null, "below_conduction_band_eV": null}]}}, "DD-RSH-CAM": {"method": {"name": "DD-RSH-CAM supercell at one k-point, with the atoms relaxed from where r²SCAN left them after a search in PBEsol, and corrected for its size, with r²SCAN's changes of energy in a larger supercell of 160 atoms, with the 4f electrons of Gd held in the core, as many as Gd³⁺ has", "program": "Our DFT code, after the semilocal runs in VASP 6.6.1, with our own scripts for the search, the relaxations and the size correction", "known_error": "As it's run here, against 16 measured levels of s and p elements on a site (13 in Si or Ge), this method was 0.10 eV off on average, or 10% of the gap (42% at worst), and mostly too high, where guessing mid-gap is 31% off. That passed our mark. It gave no value for 2 more. The tests of the method as it's run here weren't blind: the calculation, and our rules for which values count, were refined after results on those cases had been seen, though nothing was fitted to them. Any level at which the 4f shell of Gd gains or loses an electron is missing, and so is any charge that needs one."}, "values": {"host_band_gap_eV": 7.08, "stable_charges": null, "transition_levels": [{"charges": "0/-1", "above_valence_band_eV": null, "below_conduction_band_eV": null}, {"charges": "-1/-2", "above_valence_band_eV": null, "below_conduction_band_eV": null}]}}}, "agreement": "This defect has settled charges or levels only in r²SCAN, so no other functional confirms them.", "formation_energy_from_the_elements_in_mid_gap": {"about": "The guest comes from its element at 0 K, and any atom that it replaces returns to its own, so no compound limits their chemical potentials. The Fermi level is in the middle of HSE06's gap, and each method has its own lowest charge there. The elements have r²SCAN's structures and magnetic orders in each method, but for weak moments and moves worth under 0.05 eV, and any change that r²SCAN found in a larger supercell is added in each. Unless it's noted otherwise, the r²SCAN and rev-vdW-DF2 values are VASP's, shifted by our DFT code's difference from it on single points in r²SCAN. The HSE06 value comes from the same code and supercells as its levels, with no dispersion forces. The rev-vdW-DF2 value comes from single points in VASP on r²SCAN's structures and spins, at each charge within 0.5 eV of the lowest in r²SCAN. HSE06's and rev-vdW-DF2's formation energies haven't been checked against measurements. HSE06's value rests on elemental Y, and a hybrid is poorly suited to a metal with partly filled d bands. The shift of VASP's values is 0.24 eV upwards. The 4f electrons of Gd are held in the core, in the metal too, which may move all these values alike by some tenths of an eV.", "r²SCAN": {"program": "VASP, shifted towards our DFT code", "charge": 0, "energy_eV": 0.33}, "HSE06": {"program": "our DFT code", "charge": 0, "energy_eV": 0.37, "by_charge_with_fermi_level_at_valence_band_top_eV": {"0": 0.37}}, "rev-vdW-DF2": {"program": "VASP, shifted towards our DFT code", "charge": 0, "energy_eV": 0.4}, "agreement": {"on_the_sign": "they agree", "spread_eV": 0.07, "spread_as_percent_of_the_mean_size": 19}}, "explaining_quantities": {"about": "These are for the first supercell, and the charges that came out stable, except those whose energy is only an estimate. Each functional relaxes from the last one's structure, and stops once it's predicted to gain under 8 meV more (16 in r²SCAN, after its first step), so distances may be a few hundredths of an Å off its own minimum, or still the last one's. One k-point can split bonds that should be equal, by as much as 6% for a soft centre in a narrow gap, and so a splitting of that size doesn't show a real distortion. A guest's move off its site may be false too. Orbitals are Kohn–Sham ones at the supercell's one k-point, which misses the band edges, and count from that functional's own valence-band top with no correction for the cell's charge, so they aren't transition levels. The nearest atoms needn't all be bonded.", "host_band_edges_on_r²SCAN's_structure_with_the_mean_potentials_aligned": {"r²SCAN": {"valence_band_top_eV": 0.0, "conduction_band_bottom_eV": 4.67}, "HSE06": {"valence_band_top_eV": -0.74, "conduction_band_bottom_eV": 4.92}}, "host_static_permittivity_in_r²SCAN_principal_values": [12.8, 12.8, 12.8], "r²SCAN": {"moments_and_shares": "within VASP's atomic spheres", "nearest_atoms_of_the_replaced_atom_Å": {"O": [2.25, 2.25, 2.27, 2.27, 2.33, 2.33]}, "by_charge": {"+2": {"is_settled": false, "no_atom_moved_in_this_functional": true, "nearest_atoms_Å": {"O": [2.24, 2.24, 2.25, 2.25, 2.28, 2.28]}, "guest_off_its_site_Å": 0.2, "largest_move_of_a_host_atom_Å": 0.87, "the_cell's_moment_μB": 0, "highest_filled_orbital": {"eV": -0.06, "percent_on_the_guest": 0}, "lowest_empty_orbital": {"eV": 3.32, "percent_on_the_guest": 0}}, "+1": {"is_settled": false, "nearest_atoms_Å": {"O": [2.18, 2.26, 2.26, 2.27, 2.33, 2.54]}, "guest_off_its_site_Å": 0.08, "largest_move_of_a_host_atom_Å": 0.14, "percent_of_the_trapped_carrier_on_the_guest": 5}, "0": {"no_atom_moved_in_this_functional": true, "nearest_atoms_Å": {"O": [2.27, 2.27, 2.29, 2.29, 2.36, 2.36]}, "guest_off_its_site_Å": 0.0, "largest_move_of_a_host_atom_Å": 0.02, "the_cell's_moment_μB": 0, "highest_filled_orbital": {"eV": -0.03, "percent_on_the_guest": 0}, "lowest_empty_orbital": {"eV": 5.01, "percent_on_the_guest": 2}}, "-1": {"is_settled": false, "nearest_atoms_Å": {"O": [2.25, 2.26, 2.29, 2.37, 2.4, 2.4]}, "guest_off_its_site_Å": 0.14, "largest_move_of_a_host_atom_Å": 0.15, "the_cell's_moment_μB": 1, "moment_on_the_guest_μB": 0.11, "highest_filled_orbital": {"eV": 3.75, "percent_on_the_guest": 18}, "lowest_empty_orbital": {"eV": 4.95, "percent_on_the_guest": 9}}}}, "HSE06": {"moments_and_shares": "Hirshfeld's and Voronoi's, in our DFT code", "nearest_atoms_of_the_replaced_atom_Å": {"O": [2.25, 2.25, 2.27, 2.27, 2.33, 2.33]}, "by_charge": {"+2": {"is_settled": false, "nearest_atoms_Å": {"O": [2.25, 2.25, 2.27, 2.27, 2.29, 2.29]}, "guest_off_its_site_Å": 0.21, "largest_move_of_a_host_atom_Å": 0.88, "the_cell's_moment_μB": 0, "highest_filled_orbital": {"eV": -0.07, "percent_on_the_guest": 0}, "lowest_empty_orbital": {"eV": 4.9, "percent_on_the_guest": 1}}, "0": {"is_settled": false, "nearest_atoms_Å": {"O": [2.29, 2.29, 2.3, 2.31, 2.37, 2.37]}, "guest_off_its_site_Å": 0.01, "largest_move_of_a_host_atom_Å": 0.04, "the_cell's_moment_μB": 0, "highest_filled_orbital": {"eV": -0.04, "percent_on_the_guest": 0}, "lowest_empty_orbital": {"eV": 6.02, "percent_on_the_guest": 1}}, "-1": {"is_settled": false, "nearest_atoms_Å": {"O": [2.28, 2.28, 2.31, 2.38, 2.41, 2.42]}, "guest_off_its_site_Å": 0.13, "largest_move_of_a_host_atom_Å": 0.16, "the_cell's_moment_μB": 1, "moment_on_the_guest_μB": 0.19, "highest_filled_orbital": {"eV": 4.38, "percent_on_the_guest": 14}, "lowest_empty_orbital": {"eV": 5.98, "percent_on_the_guest": 3}}}}, "DD-RSH-CAM": {"moments_and_shares": "Hirshfeld's and Voronoi's, in our DFT code", "nearest_atoms_of_the_replaced_atom_Å": {"O": [2.25, 2.26, 2.27, 2.27, 2.32, 2.32]}, "by_charge": {"+2": {"is_settled": false, "nearest_atoms_Å": {"O": [2.24, 2.24, 2.27, 2.27, 2.28, 2.28]}, "guest_off_its_site_Å": 0.19, "largest_move_of_a_host_atom_Å": 0.92, "the_cell's_moment_μB": 0, "highest_filled_orbital": {"eV": -0.07, "percent_on_the_guest": 0}, "lowest_empty_orbital": {"eV": 6.88, "percent_on_the_guest": 1}}, "0": {"is_settled": false, "nearest_atoms_Å": {"O": [2.3, 2.3, 2.32, 2.32, 2.37, 2.37]}, "guest_off_its_site_Å": 0.01, "largest_move_of_a_host_atom_Å": 0.05, "the_cell's_moment_μB": 0, "highest_filled_orbital": {"eV": -0.04, "percent_on_the_guest": 0}, "lowest_empty_orbital": {"eV": 7.46, "percent_on_the_guest": 1}}, "-1": {"is_settled": false, "nearest_atoms_Å": {"O": [2.28, 2.29, 2.32, 2.38, 2.4, 2.43]}, "guest_off_its_site_Å": 0.13, "largest_move_of_a_host_atom_Å": 0.16, "the_cell's_moment_μB": 1, "moment_on_the_guest_μB": 0.2, "highest_filled_orbital": {"eV": 5.0, "percent_on_the_guest": 15}, "lowest_empty_orbital": {"eV": 7.45, "percent_on_the_guest": 2}}, "-2": {"is_settled": false, "nearest_atoms_Å": {"O": [2.27, 2.27, 2.32, 2.39, 2.44, 2.59]}, "guest_off_its_site_Å": 0.24, "largest_move_of_a_host_atom_Å": 0.24, "the_cell's_moment_μB": 0, "highest_filled_orbital": {"eV": 5.46, "percent_on_the_guest": 17}, "lowest_empty_orbital": {"eV": 7.52, "percent_on_the_guest": 1}}}}}, "structure": {"host": {"relaxed_in": "r²SCAN", "relaxed_by": "our DFT code", "cell": {"a": 10.609}, "sites": [["Y", "8a", 0, 0, 0], ["Y", "24d", 0.2826, 0, 0.25], ["O", "48e", 0.0983, 0.1408, 0.6299]], "starting_structure": "a measured one from the Crystallography Open Database"}, "defect_in_r²SCAN": {"supercell_vectors_Å": [[0.0, 0.0, -10.609], [0.0, 10.609, 0.0], [10.609, 0.0, 0.0]], "the_16_nearest_atoms_from_the_guest_by_charge_Å": {"+2, not settled": [["O", 0.99, -1.53, -1.31], ["O", 0.99, 1.53, 1.31], ["O", 0.66, 1.39, -1.64], ["O", 0.66, -1.39, 1.64], ["O", -2.15, -0.5, -0.57], ["O", -2.16, 0.5, 0.57], ["Y", 2.13, 0.0, 2.69], ["Y", 2.13, 0.0, -2.69], ["Y", 2.11, 2.68, -0.35], ["Y", 2.11, -2.68, 0.35], ["Y", -0.45, -2.4, -2.76], ["Y", -0.45, 2.4, 2.76], ["O", 3.46, 1.04, -1.16], ["O", 3.46, -1.04, 1.16], ["Y", -0.54, -3.01, 2.67], ["Y", -0.54, 3.01, -2.67]], "+1, not settled": [["O", -1.58, 1.01, 1.12], ["O", -1.52, -1.12, -1.24], ["O", 0.87, -1.43, 1.52], ["O", 0.87, 1.29, -1.66], ["O", 1.31, 1.47, 1.25], ["O", 1.36, -1.67, -1.36], ["Y", -0.3, 2.28, 2.63], ["Y", 2.37, -0.03, 2.62], ["Y", 2.36, 2.61, -0.38], ["Y", 2.38, 0.01, -2.76], ["Y", 2.39, -2.75, 0.4], ["Y", -0.37, -2.4, -2.78], ["Y", -2.96, -0.04, 2.62], ["Y", -2.96, 2.62, 0.3], ["Y", -2.95, -0.04, -2.71], ["Y", -0.3, 2.95, -2.7]], "0": [["O", -1.63, -1.06, -1.17], ["O", -1.63, 1.06, 1.17], ["O", 0.83, -1.38, 1.62], ["O", 0.83, 1.38, -1.62], ["O", 1.27, -1.51, -1.29], ["O", 1.27, 1.51, 1.29], ["Y", 2.31, 0.0, -2.65], ["Y", 2.31, 0.0, 2.66], ["Y", 2.31, 2.66, -0.34], ["Y", 2.31, -2.66, 0.35], ["Y", -0.35, 2.31, 2.66], ["Y", -0.35, -2.32, -2.66], ["O", 3.69, 1.04, -1.16], ["O", 3.69, -1.04, 1.16], ["Y", -3.0, 0.0, -2.66], ["Y", -3.0, 0.0, 2.66]], "-1, not settled": [["O", -1.56, -1.23, -1.06], ["O", -1.56, 0.89, 1.38], ["O", 1.0, 1.3, -1.6], ["O", 1.33, 1.43, 1.35], ["O", 1.33, -1.59, -1.21], ["O", 0.86, -1.47, 1.7], ["Y", 2.38, 2.55, -0.28], ["Y", 2.4, -0.11, -2.58], ["Y", -0.29, 2.2, 2.76], ["Y", -0.29, -2.41, -2.57], ["Y", 2.35, -0.09, 2.72], ["Y", 2.35, -2.74, 0.43], ["Y", -2.85, -0.01, -2.48], ["Y", -0.37, 2.84, -2.47], ["Y", -2.84, 2.48, 0.37], ["O", 3.76, 0.93, -1.08]]}}}, "notes": {"on all the methods": ["Charges from +2 to −2 were calculated, in a supercell of 80 atoms whose images lie 10.6 Å apart. There, at one mean-value k-point, away from Γ, VASP relaxed 85 defect structures with PBEsol, and then, with r²SCAN, the best at each charge that the defect held. A relaxation stops, often at its first step in the second functional, once it is predicted to gain under 4 meV more in the first or 8 meV in the second (16 after its first step), and that gain is counted. One that runs out of steps may have up to 50 meV left. The size correction (after Kumagai and Oba) uses a static permittivity of 12.8. Of the structures in PBEsol, 40 began from random distortions on the reported site, at charges of +2, 0, −1 and −2, and twelve of these came to no usable end. Where PBEsol left other forms near the best there, the lowest few were relaxed in r²SCAN too. That stage found no clearly lower state that is counted. Each of two sites of Y had its own search through the charges. The numbers here are for the site Y2, on which the defect costs least in r²SCAN, to within 0.1 eV, in mid-gap.", "The levels on the other site are only for information, and are from r²SCAN's energies in the first supercell, counted from HSE06's valence-band top. On Y1 it costs 0.04 eV more in mid-gap, and has (+1/0) at 0.51 eV; (0/−1) at 5.42 eV.", "An electron that might trap itself beside it wasn't sought.", "This Gd has no valence electron left to give once the defect's charge is 0, so at +2 the further holes are on the host's atoms.", "Only the nearest neighbours are listed, so longer bonds may be left out.", "An element's sites are numbered in the order in which the structure lists them.", "Every value leaves out spin–orbit coupling, which in r²SCAN hardly changes the host's gap.", "The host was relaxed with its symmetry kept. On a coarser k-mesh that both codes took, VASP's gap with the supercell's PAW files differs from our DFT code's in HSE06 by −0.007 eV (−0.1%), and in DD-RSH-CAM by −0.018 eV (−0.3%).", "DD-RSH-CAM's share of exact exchange comes from the electronic permittivity in r²SCAN, and wasn't made self-consistent. Fitted to the screening in the random-phase approximation on r²SCAN's bands, its inverse range is 1.37 Å⁻¹.", "The search can still miss a lower structure. In 91 settled defects of a random sample, twelve further random starting structures at each charge that they held lowered the least energy at some Fermi level by over 0.1 eV in 11, in r²SCAN's first supercell. The median of those falls was 0.4 eV (17% of the gap), and the largest 1.9 eV. Counting unstable charges too, 27 of 424 states fell by over 0.1 eV. This record's values include no such further random structures.", "To scale any error here, 0.1 eV is 1.8% of this crystal's gap in HSE06. The tests and other runs of ours that the methods' notes cite mostly used earlier builds of the programs."], "on r²SCAN": ["Aligned by the mean electrostatic potential, HSE06's valence-band top lies 0.74 eV below r²SCAN's, and its conduction-band bottom 0.24 eV above r²SCAN's, whose gap is 4.67 eV with the supercell's settings. Unless it is said below, a deep level stays put while those edges move, so its depth changes by that edge's shift.", "With r²SCAN, VASP also relaxed the states that are stable or nearly so in a larger supercell, of 160 atoms whose images lie 15.0 Å apart, and corrected them likewise. That changed their energies by +0.07 eV at +2, 0.00 eV at +1 with the hole trapped, 0.00 eV at 0, −0.01 eV at −1 and +0.02 eV at −2. The results include those changes, while the structures and the relaxation that follows a capture are the first cell's. Any other charge takes the change of the nearest one that was repeated without a trapped carrier. Counting from the valence-band top, the first cell alone gave (+2/+1) unsettled at 0.12 eV; (+1/0) at 0.53 eV; (0/−1) at 5.44 eV. Not all of that is settled.", "At a charge of 0, it has 6 O at 2.27 to 2.36 Å, where Y had 6 O at 2.25 to 2.33 Å. At a charge of −1, with one unpaired electron and 74% of the atoms' spin on one Gd and three Y, it has 6 O at 2.25 to 2.40 Å, where Y had 6 O at 2.25 to 2.33 Å. At a charge of +2, it has 6 O at 2.24 to 2.28 Å, where Y had 6 O at 2.25 to 2.33 Å, and 2 O atoms have moved 0.9 Å off their sites, and two O have formed a bond of 1.52 Å. At a charge of +1 the defect has the localised hole. 61% of its orbital is on one O, with 10% on another O nearby. The first O's 3 bonds to Y, of 2.25 to 2.29 Å, lengthen by between 0.05 and 0.13 Å, and its bond to Gd, of 2.36 Å, lengthens by 0.19 Å.", "The following capture's numbers are only for information, and aren't settled, since the energy of one of its two charges isn't. At a charge of +1 the defect can capture an electron from the conduction-band bottom, which frees 5.12 eV. The atoms then move, by 2.2 amu^½ Å in mass-weighted distance, and give 0.96 eV to phonons, so the emission peaks at 4.16 eV. Of that relaxation, 0.31 eV is the correction for the cell's size, mostly for the ions' polarisation beyond it. The motion and its forces are only those within the cell. By the forces that set off that motion, the phonons' mean energy is 48 meV, and so the Huang–Rhys factor is 20. That makes the band 0.51 eV wide at half its height in the cold, and 0.59 eV at 300 K. The two states' parabolas cross 4.5 eV up, which is the classical barrier to capture without light. Any error in HSE06's gap passes into these energies.", "The 4f electrons of Gd are held in the core, so any band edge, level or trapping that they would bring is left out.", "At a charge of −1, but for the move of the conduction-band bottom to HSE06's, electrons are bound hardly more deeply than in the perfect crystal, if at all, and may lie on the host. So that charge isn't counted. At a charge of +2, some of the holes are in a bond between the host's own O atoms. In r²SCAN the lowest such bond that we found in the perfect crystal, calculated likewise, has its own level (+2/0) 0.32 eV above the valence-band top. The defect's state in r²SCAN lies 0.05 eV higher than it would with such holes in such bonds far away, so they are taken as the host's, and that method counts no charge from +2 up. A hole traps itself beside it by 0.53 eV, and in the perfect crystal by 0.51 eV, so the defect hardly binds it, and the energy and levels at a charge of +1 aren't counted. Whether a charge more positive than 0 is stable isn't known, since that turns on an energy that this method can't give. Whether a charge more negative than 0 is stable isn't known, since that turns on an energy that this method can't give.", "These numbers aren't settled, and are only for information. With the Fermi level at the valence-band top, the formation energy came out at −0.57 eV at a charge of +2, −0.52 eV at +1, 5.45 eV at −1 and 11.33 eV at −2. A localised carrier's energy is from an orbital of the distorted cell without it, and moves with its band edge from r²SCAN to HSE06. Counted from the valence-band top, the runs put the level (+2/+1) at 0.06 eV, the level (+1/0) at 0.53 eV and the level (0/−1) at 5.43 eV.", "O₂ is taken as no richer than at 1000 K and 1 bar, and all else is at 0 K.", "HSE06 often makes so wide a gap too narrow, by a few tenths of an eV or, in the widest, by over 2 eV, so levels may lie further from one edge or both than is given, and one just inside the true gap may be missed. The edges' error also passes into the formation energies of charged states, and of those with a shallow or localised carrier.", "The chemical potentials rest on energies at 0 K in r²SCAN, by our DFT code, of the elements, the host and any competing phases, each relaxed within its symmetry and searched for lower magnetic states in small cells. Those phases were picked from lists of known and predicted crystals by earlier calculations and learned potentials' estimates, so one may have been missed. Unmeasured cells that seem to be only the host with a little of the guest weren't counted.", "The formation energy depends only on the difference between the two chemical potentials, and other pairs may give the same.", "The potentials depend on a compound of which our lists have no measured structure. If it isn't really so stable, the defect would usually cost less.", "In our DFT code's runs too the 4f electrons of Gd were held in the core, which can put a potential that is counted from the metal some tenths of an eV off.", "Between the charges +2 and 0 this Gd's Bader charge changes by only 0.03 e, so the carriers that make that difference probably lie mostly on the host's atoms."], "on HSE06": ["Our DFT code then relaxed the perfect cell and five of the defect's structures in HSE06, on the same lattice. The perfect cell's atoms hardly moved. The valence-band top and the gap of 5.65 eV are HSE06's by our DFT code for the crystal's own cell, whose atoms were relaxed likewise, but on a k-mesh and with its symmetry kept. That hardly changed the gap.", "The study in r²SCAN has these doubts. At a charge of −1, but for the move of the conduction-band bottom to HSE06's, electrons are bound hardly more deeply than in the perfect crystal, if at all, and may lie on the host. So that charge isn't counted. At a charge of +2, some of the holes are in a bond between the host's own O atoms. In r²SCAN the lowest such bond that we found in the perfect crystal, calculated likewise, has its own level (+2/0) 0.32 eV above the valence-band top. The defect's state in r²SCAN lies 0.05 eV higher than it would with such holes in such bonds far away, so they are taken as the host's, and that method counts no charge from +2 up. A hole traps itself beside it by 0.53 eV, and in the perfect crystal by 0.51 eV, so the defect hardly binds it, and the energy and levels at a charge of +1 aren't counted. Whether a charge more positive than 0 is stable isn't known, since that turns on an energy that this method can't give. Whether a charge more negative than 0 is stable isn't known, since that turns on an energy that this method can't give. The hybrid started only from its structures, so a level beside a charge of +1 and −1 isn't settled here either.", "At a charge of +2, some of the holes are in a bond between the host's own O atoms. In HSE06 the lowest such bond that we found in the perfect crystal, calculated likewise, has its own level (+2/0) 0.46 eV above the valence-band top. The defect's state in HSE06 lies 0.10 eV higher than it would with such holes in such bonds far away, so they are taken as the host's, and that method counts no charge from +2 up. Whether a charge more positive than 0 is stable isn't known.", "At each structure's end our DFT code searched for a lower electronic state, with the net spin free. The atoms were held in that search, so it can miss a state that is lower only once they have moved. For the states that count it found none more than 0.03 eV lower.", "With r²SCAN, VASP also relaxed the states that are stable or nearly so in a larger supercell, of 160 atoms whose images lie 15.0 Å apart, and corrected them likewise. That changed their energies by +0.07 eV at +2, 0.00 eV at +1, 0.00 eV at 0, −0.01 eV at −1 and +0.02 eV at −2. HSE06 wasn't run in that cell, and its energies at those charges are given the same changes. Any other charge takes the change of the nearest one that was repeated without a trapped carrier. Where its own hole is spread and not trapped, that state takes the change of the one without it.", "As the Fermi level rises through the gap, the defect's charge seems to go from +2 to 0, then −1. (+2/0) isn't settled, and came out 0.41 eV above the valence-band top and 5.24 eV below the conduction-band bottom. It takes more than one electron at once (negative U), and there the charge +1 lies 0.24 eV higher. (0/−1) isn't settled, and came out 5.45 eV above the valence-band top and 0.20 eV below the conduction-band bottom.", "Counting from the valence-band top, the study from r²SCAN's energies, in the same gap, has (+2/+1) unsettled at 0.06 eV; (+1/0) at 0.53 eV; (0/−1) at 5.43 eV. That study's energy at a charge of +1 isn't plain r²SCAN's, whose self-interaction tends to spread a carrier. The trapped hole's energy is taken from its orbital, as calculated in the same structure without that carrier. Not all of that study's levels are settled.", "At a charge of 0, it has 6 O at 2.29 to 2.37 Å, where Y had 6 O at 2.25 to 2.33 Å. At a charge of −1, with one unpaired electron and 71% of the atoms' spin on one Gd and three Y, it has 6 O at 2.28 to 2.42 Å, where Y had 6 O at 2.25 to 2.33 Å. At a charge of +2, it has 6 O at 2.25 to 2.29 Å, where Y had 6 O at 2.25 to 2.33 Å, and 2 O atoms have moved 0.9 Å off their sites, and two O have formed a bond of 1.49 Å.", "The defect's own relaxation in HSE06 gained 0.03 eV at +2, 0.01 eV at +1, 0.01 eV at 0, 0.02 eV at −1 and 0.02 eV at −2. With self-interaction taken out, the study in r²SCAN traps a hole 0.53 eV from the valence-band top, at a charge of +1. Methods can differ by half an eV or more on such a carrier, even on one structure.", "The following capture's numbers are only for information, and aren't settled, since one of its two states isn't counted as stable. At a charge of +2 the defect can capture an electron from the conduction-band bottom, which frees 5.00 eV. The atoms then move, by 7.5 amu^½ Å in mass-weighted distance, and give 4.09 eV to phonons, so the emission peaks at 0.91 eV. Of that relaxation, 0.32 eV is the correction for the cell's size, mostly for the ions' polarisation beyond it. The motion and its forces are only those within the cell. By the forces that set off that motion, the phonons' mean energy is 58 meV, and so the Huang–Rhys factor is 71. That makes the band 1.15 eV wide at half its height in the cold, and 1.27 eV at 300 K. The two states' parabolas cross 0.05 eV up, which is the classical barrier to capture without light. Any error in HSE06's gap passes into these energies. This capture is at the level (+2/+1), 0.66 eV above the valence-band top and 5.00 eV below the conduction-band bottom. That isn't among the levels above, since the state at a charge of +1 misses being stable by 0.24 eV where it comes nearest. In that state, with one unpaired electron and 70% of the atoms' spin on one O, it has 6 O at 2.19 to 2.58 Å, where Y had 6 O at 2.25 to 2.33 Å.", "The 4f electrons of Gd are held in the core, so any band edge, level or trapping that they would bring is left out.", "HSE06 often makes so wide a gap too narrow, by a few tenths of an eV or, in the widest, by over 2 eV, so levels may lie further from one edge or both than is given, and one just inside the true gap may be missed."], "on DD-RSH-CAM": ["Our DFT code then relaxed the perfect cell and five of the defect's structures in DD-RSH-CAM, on the same lattice. The perfect cell's atoms moved by up to 0.01 Å, which gained 0.03 eV, and the defect's structures were given the same moves beforehand. The valence-band top and the gap of 7.08 eV are DD-RSH-CAM's by our DFT code for the crystal's own cell, whose atoms were relaxed likewise, but on a k-mesh and with its symmetry kept. That hardly changed the gap. DD-RSH-CAM's share of exact exchange falls from 100% at short range to 27% at long range, which is the inverse of the crystal's electronic permittivity, and is half way between at 0.3 Å.", "The study in r²SCAN has these doubts. At a charge of −1, but for the move of the conduction-band bottom to HSE06's, electrons are bound hardly more deeply than in the perfect crystal, if at all, and may lie on the host. So that charge isn't counted. At a charge of +2, some of the holes are in a bond between the host's own O atoms. In r²SCAN the lowest such bond that we found in the perfect crystal, calculated likewise, has its own level (+2/0) 0.32 eV above the valence-band top. The defect's state in r²SCAN lies 0.05 eV higher than it would with such holes in such bonds far away, so they are taken as the host's, and that method counts no charge from +2 up. A hole traps itself beside it by 0.53 eV, and in the perfect crystal by 0.51 eV, so the defect hardly binds it, and the energy and levels at a charge of +1 aren't counted. Whether a charge more positive than 0 is stable isn't known, since that turns on an energy that this method can't give. Whether a charge more negative than 0 is stable isn't known, since that turns on an energy that this method can't give. The hybrid started only from its structures, so a level beside a charge of +1 and −1 isn't settled here either.", "At a charge of +2, some of the holes are in a bond between the host's own O atoms. In DD-RSH-CAM the lowest such bond that we found in the perfect crystal, calculated likewise, has its own level (+2/0) 1.54 eV above the valence-band top. The defect's state in DD-RSH-CAM lies 0.15 eV higher than it would with such holes in such bonds far away, so they are taken as the host's, and that method counts no charge from +2 up. Whether a charge more positive than 0 is stable isn't known.", "At each structure's end our DFT code searched for a lower electronic state, with the net spin free. The atoms were held in that search, so it can miss a state that is lower only once they have moved. For the states that count it found none more than 0.03 eV lower.", "With r²SCAN, VASP also relaxed the states that are stable or nearly so in a larger supercell, of 160 atoms whose images lie 15.0 Å apart, and corrected them likewise. That changed their energies by +0.07 eV at +2, 0.00 eV at +1, 0.00 eV at 0, −0.01 eV at −1 and +0.02 eV at −2. DD-RSH-CAM wasn't run in that cell, and its energies at those charges are given the same changes. Any other charge takes the change of the nearest one that was repeated without a trapped carrier. Where its own hole is spread and not trapped, that state takes the change of the one without it.", "As the Fermi level rises through the gap, the defect's charge seems to go from +2 to 0, then −1, then −2. (+2/0) isn't settled, and came out 1.47 eV above the valence-band top and 5.61 eV below the conduction-band bottom. It takes more than one electron at once, but there the charge +1 lies 0.06 eV higher, so near that a negative U isn't shown. (0/−1) isn't settled, and came out 6.49 eV above the valence-band top and 0.59 eV below the conduction-band bottom. (−1/−2) isn't settled, and came out 6.97 eV above the valence-band top and 0.11 eV below the conduction-band bottom.", "Counting from the valence-band top, the study from r²SCAN's energies, in HSE06's gap of 5.7 eV, has (+2/+1) unsettled at 0.06 eV; (+1/0) at 0.53 eV; (0/−1) at 5.43 eV. That puts (+1/0) 5.12 eV and (0/−1) 0.22 eV below HSE06's conduction-band bottom. That study's energy at a charge of +1 isn't plain r²SCAN's, whose self-interaction tends to spread a carrier. The trapped hole's energy is taken from its orbital, as calculated in the same structure without that carrier. Not all of that study's levels are settled.", "At a charge of 0, it has 6 O at 2.30 to 2.37 Å, where Y had 6 O at 2.25 to 2.32 Å. At a charge of −1, with one unpaired electron and 70% of the atoms' spin on one Gd and three Y, it has 6 O at 2.28 to 2.43 Å, where Y had 6 O at 2.25 to 2.32 Å. At a charge of +2, it has 6 O at 2.24 to 2.28 Å, where Y had 6 O at 2.25 to 2.32 Å, and 2 O atoms have moved 0.9 Å off their sites, and two O have formed a bond of 1.45 Å. At a charge of −2, it has 6 O at 2.27 to 2.59 Å, where Y had 6 O at 2.25 to 2.32 Å.", "The defect's own relaxation in DD-RSH-CAM gained 0.10 eV at +2, 0.09 eV at +1, 0.02 eV at 0, 0.04 eV at −1 and 0.05 eV at −2. With self-interaction taken out, the study in r²SCAN traps a hole 0.53 eV from the valence-band top, at a charge of +1. Methods can differ by half an eV or more on such a carrier, even on one structure.", "The following capture's numbers are only for information, and aren't settled, since one of its two states isn't counted as stable. At a charge of +2 the defect can capture an electron from the conduction-band bottom, which frees 5.56 eV. The atoms then move, by 7.9 amu^½ Å in mass-weighted distance, and give 4.72 eV to phonons, so the emission peaks at 0.84 eV. Of that relaxation, 0.31 eV is the correction for the cell's size, mostly for the ions' polarisation beyond it. The motion and its forces are only those within the cell. By the forces that set off that motion, the phonons' mean energy is 44 meV, and so the Huang–Rhys factor is 108. That makes the band 1.07 eV wide at half its height in the cold, and 1.29 eV at 300 K. The two states' parabolas cross 0.04 eV up, which is the classical barrier to capture without light. Any error in DD-RSH-CAM's gap passes into these energies. This capture is at the level (+2/+1), 1.52 eV above the valence-band top and 5.56 eV below the conduction-band bottom. That isn't among the levels above, since the state at a charge of +1 misses being stable by 0.06 eV where it comes nearest. In that state, with one unpaired electron and 84% of the atoms' spin on one O, it has 6 O at 2.18 to 2.64 Å, where Y had 6 O at 2.25 to 2.32 Å.", "The 4f electrons of Gd are held in the core, so any band edge, level or trapping that they would bring is left out. That near the conduction-band bottom, and at so high a charge, (−1/−2) may not lie in the gap at all, given the error of the correction for the cell's size.", "In our tests on oxides of Zn, Cd or main-group metals, DD-RSH-CAM's gap was usually wider than the measured one, in nine of them by 0.7 eV on average. So this gap may be too wide, and levels may lie nearer one edge or both than is given.", "This Gd has its usual valence at a charge of 0, so at −2 the last electrons may be trapped on the host's atoms beside it."]}, "run_times": ["HSE06 single point, with a search for lower states, in our DFT code (80 atoms): 388 s on 8 vCPUs (AMD EPYC).", "HSE06 relaxation, with a search for lower states, in our DFT code, 5 runs (80 atoms): 232 to 1,359 s each on 8 vCPUs (AMD EPYC).", "HSE06 band edges of the host in our DFT code (40 atoms): 54 s on 16 vCPUs (AMD EPYC).", "HSE06 relaxation of the host's own cell in our DFT code (40 atoms): 318 s on 8 vCPUs (Intel Xeon).", "HSE06 band edges of the host in our DFT code (40 atoms): 151 s on 8 vCPUs (Intel Xeon).", "HSE06 relaxation, with a search for lower states, in our DFT code (80 atoms): 26 s on one H200.", "DD-RSH-CAM single point, with a search for lower states, in our DFT code (80 atoms): 528 s on 8 vCPUs (AMD EPYC).", "DD-RSH-CAM relaxation, with a search for lower states, in our DFT code, 6 runs (80 atoms): 414 to 2,373 s each on 8 vCPUs (AMD EPYC).", "DD-RSH-CAM band edges of the host in our DFT code (40 atoms): 93 s on 16 vCPUs (AMD EPYC).", "DD-RSH-CAM relaxation of the host's own cell in our DFT code (40 atoms): 278 s on 8 vCPUs (AMD EPYC).", "DD-RSH-CAM band edges of the host in our DFT code (40 atoms): 675 s on 8 vCPUs (Intel Xeon).", "HSE06 single point, with a search for lower states, in our DFT code (80 atoms): 17 s on one H200.", "DD-RSH-CAM single point, with a search for lower states, in our DFT code (80 atoms): 30 s on one H200.", "HSE06 single point of a reference in our DFT code, 2 runs (2 atoms): 27 to 32 s each on 8 vCPUs (AMD EPYC).", "r²SCAN single point, with a search for lower states, in our DFT code, 5 runs (80 atoms): 51 to 260 s each on 8 vCPUs (AMD EPYC, Intel Xeon).", "r²SCAN single point of a reference in our DFT code, 2 runs (2 atoms): 6 to 11 s each on 8 vCPUs (AMD EPYC, Intel Xeon)."]}